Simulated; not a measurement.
{"formula": "HfTaN3", "space_group": "Pnma", "property": "effective masses", "method": {"name": "r²SCAN without spin–orbit coupling or phonons, as the bare bands' conductivity masses, averaged over each edge's carriers at 300 K", "program": "The DFT code and BoltzTraP2 26.3.1"}, "notes": ["A carrier's mass is the harmonic mean over directions.", "The distance to the next band is the least at one k-point, among the states within 0.1 eV of the edge.", "Spin–orbit coupling on its heavy atoms can change the masses markedly.", "Coordinates of k are in the reciprocal axes of the conventional cell."], "caution": "Some of these results are doubtful; see the notes after them.", "values": {"electron_mass_mₑ": 0.89, "electron_masses_by_direction_mₑ": {"along c": 0.69, "along b": 0.82, "along a": 1.4}, "electron_density_of_states_mass_mₑ": 1.3, "effective_density_of_conduction_states_at_300_K_per_cm3": 3.9e+19, "conduction_bottom_at": "near k = (0.1, 0, 0)", "distance_to_the_next_conduction_band_eV": 0.54, "hole_mass_mₑ": 0.5, "hole_masses_by_direction_mₑ": {"along c": 0.34, "along a": 0.46, "along b": 1.2}, "hole_density_of_states_mass_mₑ": 0.56, "effective_density_of_valence_states_at_300_K_per_cm3": 1e+19, "valence_top_at": "Γ", "distance_to_the_next_valence_band_eV": 0.56}, "structure": {"cell": {"a": 5.712, "b": 3.074, "c": 12.029}, "sites": [["Hf", "4c", 0.1575, 0.25, 0.2033], ["Ta", "4c", 0.2548, 0.25, 0.9507], ["N", "4c", 0.0304, 0.25, 0.3986], ["N", "4c", 0.1432, 0.25, 0.7844], ["N", "4c", 0.3713, 0.25, 0.5629]], "relaxed_in": "r²SCAN", "starting_structure": "a calculated one from the Alexandria database"}, "ground_state": {"method": "r²SCAN", "program": "dft", "energy_above_hull_meV_per_atom": 68, "magnetic_order": "none"}, "notes_on_the_results": {"notes": ["HSE06 puts the conduction bottom at Γ, so the electrons' masses may differ from these.", "The gap of these bands, 0.20 eV, is well under HSE06's with spin–orbit coupling, 0.55, so their edges may be other states than the real ones, or have other shapes.", "The remaining notes are on the crystal's structure and ground state.", "In r²SCAN, a gap as narrow as this crystal's is often half the real one, or less."], "on_the_method": {"known_error": "These bands' gap is far from HSE06's, which our tests don't cover, and a light band's mass can then be off by a factor of two or more."}}, "run_times": {"this_property": ["r²SCAN single point with band energies, 6 runs (20 atoms, 112 k-points): from 7 s (bands at 56 k-points) to 20 s (bands at 320 k-points) on 16 vCPUs (AMD EPYC), summing to 98 s.", "r²SCAN single point with band energies (20 atoms, 112 k-points, bands at 1 k-point): 15 s on 4 vCPUs (AMD EPYC).", "BoltzTraP2, band interpolation and Boltzmann transport (20 atoms, 4 bands, 528 irreducible k-points): 19 s on 4 vCPUs (AMD EPYC).", "Together these used 28 vCPU-minutes."]}}